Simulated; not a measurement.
{"formula": "Ti2TaRu", "space_group": "P4/mmm", "property": "electric field gradients and quadrupole couplings", "method": {"name": "r²SCAN", "program": "dft", "known_error": "In our tests on 74 crystals, 83 quadrupole couplings of various elements lay typically 10% from the measured ones, and within 25% four times in five, though small ones can be far off."}, "notes": ["The gradients are for atoms at rest. Vzz is the tensor's principal value of largest size. A coupling is the size of eQVzz/h, for the isotope's tabulated quadrupole moment Q (Stone, IAEA, INDC(NDS)-0833, 2021).", "Spin–orbit coupling is left out, which can move the gradients at and beside Ta. In our tests it moved some heavy elements' by next to nothing, and Bi's in Bi₂Se₃ by over half."], "caution": "Some of these results are doubtful; see the notes after them.", "values": {"sites": {"Ti": {"Vzz_1e21_V_per_m2": 0.38, "asymmetry": 0.0, "Vzz_axis": "along c", "isotope": "49Ti", "quadrupole_coupling_size_MHz": 2.27, "highest_NQR_line_MHz": 0.487}, "Ta": {"Vzz_1e21_V_per_m2": 5.97, "asymmetry": 0.0, "isotope": "181Ta", "quadrupole_coupling_size_MHz": 458, "highest_NQR_line_MHz": 98.1}, "Ru": {"Vzz_1e21_V_per_m2": -0.26, "asymmetry": 0.0, "isotope": "101Ru", "quadrupole_coupling_size_MHz": 2.9, "highest_NQR_line_MHz": 0.87}}}, "structure": {"cell": {"a": 3.068, "c": 6.77}, "sites": [["Ti", "2g", 0, 0, 0.2762], ["Ta", "1c", 0.5, 0.5, 0], ["Ru", "1d", 0.5, 0.5, 0.5]], "relaxed_in": "r²SCAN", "starting_structure": "a calculated one from the Alexandria database"}, "ground_state": {"method": "r²SCAN", "program": "dft", "energy_above_hull_meV_per_atom": 41, "magnetic_order": "none"}, "notes_on_the_results": {"notes": ["At Ta and Ru, a coarser mesh of k-points may change the gradient by up to a quarter, or by 0.04 × 10²¹ V/m² where it is small."]}, "run_times": {"this_property": ["r²SCAN single point with electric field gradients (4 atoms, 15,552 k-points): 15 s on 16 vCPUs (AMD EPYC).", "r²SCAN single point with electric field gradients (4 atoms, 6,144 k-points): 26 s on 4 vCPUs (AMD EPYC).", "Together these used 5.7 vCPU-minutes."]}}